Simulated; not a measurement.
{"formula": "LaPt2Sb2", "space_group": "P4/nmm", "property": "orbital make-up of the electronic states", "method": {"name": "r²SCAN, with Löwdin's projections of the states", "program": "our DFT code", "known_error": "In our tests on 61 crystals, our DFT code and VASP agreed within 0.05 eV on a centre and 1 point on a share nine times in ten, but another choice of orbitals often changes a share by 10 to 60% of itself, and typically moves a centre by 0.1 eV, or by 0.3 for an early metal's d and 0.7 for a metal's p."}, "notes": ["Our DFT code projects the states on free atoms' orbitals, made orthogonal by Löwdin's method, and our own script averages over energy, so counts and shares are approximate.", "A shell's centre is the mean energy of the middle 80% of its filled states, over all its element's atoms, and its marks are the means around their 10% and 90% points. Its count includes its share of the bonds, so a formally empty shell has one too.", "Energies are from the Fermi level, and states are counted down to −12 eV, or −17 for La 5d, Sb 5s and Sb 5p. A shell may have gaps between its marks, so its centre is a mean and needn't be a level. Weight in a distant band can pull a mark far out, and the centre too.", "Densities of states are of both spins, and are converged to about 5%, except beside narrow peaks and in dips. Those at the Fermi level are averaged over about 0.1 eV, so beside a steep edge they take in its tail.", "The rest of the states lies in shells that aren't named, such as most elements' outer s, or in no orbital, as between the atoms. Most metals' empty p shells aren't projected on, so their neighbours' counts and shares take in part of that weight.", "The d shell of La is wide enough to take in part of the neighbours' states, so its weight in the filled states and at the Fermi level can be too high.", "The f shell of La is empty in the free atom, so its count is mixed in from other states, and its weight in the filled states and at the Fermi level depends much on the projection.", "These states are calculated without spin–orbit coupling, which would split Pt 5d and Sb 5p."], "caution": "The crystal's structure or ground state is in some doubt; see the notes after the results.", "structure": {"origin_choice": 2, "cell": {"a": 4.72, "c": 10.341}, "sites": [["La", "2c", 0.25, 0.25, 0.2374], ["Pt", "2a", 0.75, 0.25, 0], ["Pt", "2c", 0.25, 0.25, 0.6221], ["Sb", "2b", 0.75, 0.25, 0.5], ["Sb", "2c", 0.25, 0.25, 0.8739]], "relaxed_in": "r²SCAN", "starting_structure": "a calculated one from the Alexandria database"}, "values": {"filled_shells": {"La 5d": {"electrons_per_atom": 2.1, "centre_eV": -2.71, "lower_mark_eV": -8.0, "upper_mark_eV": -0.4}, "La 4f": {"electrons_per_atom": 0.2, "centre_eV": -1.84, "lower_mark_eV": -5.1, "upper_mark_eV": -0.2}, "Pt 5d": {"electrons_per_atom": 9.1, "centre_eV": -3.78, "lower_mark_eV": -5.6, "upper_mark_eV": -1.8}, "Sb 5s": {"electrons_per_atom": 1.6, "centre_eV": -10.15, "lower_mark_eV": -11.8, "upper_mark_eV": -3.2}, "Sb 5p": {"electrons_per_atom": 3.3, "centre_eV": -4.17, "lower_mark_eV": -6.6, "upper_mark_eV": -0.9}}, "states_at_the_fermi_level_per_eV_per_atom": 0.3, "mean_states_per_eV_per_atom_in_ranges_from_the_fermi_level": {"−1.5 to 0 eV": 0.55, "−0.3 to 0 eV": 0.39, "0 to 0.3 eV": 0.32, "0 to 1.5 eV": 0.45}, "shares_at_the_fermi_level_percent": {"Sb 5p": 29, "Pt 5d": 26, "La 5d": 26, "La 4f": 5, "Sb 5s": 3, "the rest": 11}, "states_at_the_fermi_level_per_eV_per_atom_of_its_element": {"La 5d": 0.39, "La 4f": 0.081, "Pt 5d": 0.2, "Sb 5s": 0.026, "Sb 5p": 0.22}}, "ground_state": {"method": "r²SCAN", "program": "our DFT code", "energy_above_hull_meV_per_atom": 23, "magnetic_order": "none"}, "notes_on_the_results": {"notes": ["Within 1.5 eV of the Fermi level the density of states, per eV and atom and averaged over about 0.1 eV, is highest (1.53) at the upper end of that range. Within 1.5 eV of the Fermi level it is lowest (0.30) at the Fermi level.", "The remaining notes are on the crystal's structure and ground state.", "Another structure of this formula, one built by analogy with a form of LaPt₂Ge₂, in space group P2_1/m, lies 15 meV per atom below the crystal."]}, "run_times": {"this_property": ["Our DFT code, r²SCAN single point with density of states (10 atoms, 256 k-points, 1,372-point k-mesh for the density of states): 20 s on 16 vCPUs (AMD EPYC)."]}}